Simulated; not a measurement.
{"formula": "MnFeRhGe", "space_group": "Pmn2_1", "property": "relaxed structure and formation energy", "method": {"name": "r²SCAN", "program": "dft", "known_error": "On magnetic metals in our tests, it missed measured formation enthalpies by 0.08 eV per atom and volumes by 2% on average. Its competing phases and elements may have used any of our builds. Put on one zero, their energies agreed within 0.13 meV per atom in nine of ten, but about one magnetic run in fifty ended in another state."}, "notes": ["A learned potential took the relaxation's first steps, and DFT finished it. No distortion of lower symmetry was looked for, except any that an order of spins or orbitals brings, so the crystal may be unstable against one.", "The hull is built from a list of measured and predicted phases of these elements, in the same method. Most of those were relaxed by a learned potential and then loosely by DFT, which in a few left the potential's cell as it was.", "In our tests the cohesive energies of 22 transition metals missed by 0.4 eV per atom on average, and a compound carries its elements' errors in proportion.", "The states at the Fermi level are averaged over about 0.1 eV.", "Our list of phases has no other structure of this formula, so none was compared.", "r²SCAN puts the magnetic metals Cr, Fe and Co too low in energy beside many of their compounds, so one that has been made can seem unstable, most of all where that element is among its competing phases. In our tests, the formation energies of CoSb, Co₂P, Zr₂Co, HfCo₂, FeGe, FeSi and Cr₃Si lay about 0.1 to 0.2 eV per atom above measured ones, but those of Pt's alloys with Cr or Fe (CrPt₃, FePt, FePt₃ and Fe₃Pt) lay about as far below.", "r²SCAN can give a metal moments that are too large, or that the real one lacks, and can choose the wrong order."], "caution": "Some of these results are doubtful; see the notes after them.", "values": {"formation_energy_eV_per_atom": -0.253, "energy_above_hull_meV_per_atom": 145, "cohesive_energy_eV_per_atom": 4.56, "band_gap_eV": 0.0, "states_at_fermi_level_per_eV_per_atom": 0.55, "unenhanced_sommerfeld_coefficient_mJ_per_K2_per_mol_of_atoms": 1.29, "density_g_per_cm3": 9.05, "volume_Å3_per_atom": 13.14, "magnetic_order": "antiferromagnetic", "kind_of_order_is_decided_in_this_method": true, "net_moment_μB_per_formula_unit": 0.0, "dimensions_of_bonding": 3, "is_polar": true, "nearest_neighbours_Å": {"Fe–Ge": 2.55, "Mn–Rh": 2.56, "Rh–Ge": 2.56}, "neighbours": {"Mn": "4 Rh (1 at 2.56, 2 at 2.57 and 1 at 2.61 Å), 4 Fe (1 at 2.56, 1 at 2.57 and 2 at 2.59 Å) and 4 Ge (2 at 2.87 and 2 at 2.98 Å)", "Fe": "4 Ge (2 at 2.55, 1 at 2.56 and 1 at 2.65 Å), 4 Mn (1 at 2.56, 1 at 2.57 and 2 at 2.59 Å) and 6 Rh at 2.85 to 3.11 Å", "Rh": "4 Ge (3 at 2.56 and 1 at 2.62 Å), 4 Mn (1 at 2.56, 2 at 2.57 and 1 at 2.61 Å) and 6 Fe at 2.85 to 3.11 Å", "Ge": "4 Fe (2 at 2.55, 1 at 2.56 and 1 at 2.65 Å), 4 Rh (3 at 2.56 and 1 at 2.62 Å) and 4 Mn (2 at 2.87 and 2 at 2.98 Å)"}, "lowest_mixture_of_other_formulas": [{"formula": "MnRhGe", "space_group": "Ima2", "share_of_atoms": 0.75, "formation_energy_eV_per_atom": -0.531, "structure_is_from": "the Materials Project"}, {"formula": "Fe", "share_of_atoms": 0.25}], "energy_above_that_mixture_meV_per_atom": 145}, "structure": {"cell": {"a": 4.11, "b": 4.158, "c": 6.151}, "sites": [["Mn", "2a", 0, 0.2334, 0], ["Fe", "2a", 0, 0.7348, 0.2455], ["Rh", "2a", 0, 0.7403, 0.7504], ["Ge", "2a", 0, 0.2487, 0.4997]], "relaxed_in": "r²SCAN", "before_relaxation": {"source": "a calculated one from the Open Quantum Materials Database", "space_group": "F-43m", "cell": {"a": 5.898}, "sites": [["Mn", "4a", 0, 0, 0], ["Fe", "4c", 0.25, 0.25, 0.25], ["Rh", "4d", 0.75, 0.75, 0.75], ["Ge", "4b", 0.5, 0.5, 0.5]]}}, "notes_on_the_results": {"notes": ["The crystal's relaxation began in space group F-43m with 4 atoms in the primitive cell, and didn't keep that symmetry.", "The formation energy is relative to antiferromagnetic δ-Mn (lower in r²SCAN than its usual form), ferromagnetic bcc Fe, fcc Rh and diamond Ge.", "Against the structure on which the magnetic orders were first compared, the lowest one's relaxation strains the crystal by up to 4.7% and shifts atoms by up to 0.07 Å."]}, "run_times": {"relaxation_and_ground_state": ["The learned potential PET-OMat, first guess at the structure, which DFT may not use (4 atoms): 12 s on 4 vCPUs (AMD EPYC).", "r²SCAN single point, 13 runs (spin-polarised): from 7 s (4 atoms, 9×9×9 k-mesh, light settings) to 42 s (16 atoms, 6×6×6 k-mesh, light settings) on 4 vCPUs (AMD EPYC), summing to 3.3 min.", "r²SCAN single point, 10 runs (spin-polarised): from 18 s (16 atoms, 216 k-points, light settings) to 59 s (16 atoms, 1,024 k-points) on 16 vCPUs (AMD EPYC), summing to 4.8 min.", "r²SCAN relaxation, 3 runs (4 atoms, 9×9×9 k-mesh, spin-polarised): from 11 s (4 steps) to 20 s (7 steps) on 4 vCPUs (AMD EPYC), summing to 50 s.", "r²SCAN relaxation, 8 runs (spin-polarised): from 13 s (8 atoms, 392 k-points, 5 steps) to 64 s (16 atoms, 210 k-points, 7 steps) on 16 vCPUs (AMD EPYC), summing to 3.1 min.", "r²SCAN single point, 2 runs (4 atoms, 8×8×8 k-mesh, spin-polarised, light settings): 8 to 9 s each on 4 vCPUs (AMD EPYC).", "r²SCAN single point with band energies (16 atoms, 1,024 k-points, bands at 197 k-points, spin-polarised): 1.7 min on 16 vCPUs (AMD EPYC).", "Together these used 2.9 vCPU-hours."]}}